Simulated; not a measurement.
{"formula": "SrSn6Bi2", "space_group": "C2/m", "property": "Mössbauer parameters", "of": {"nucleus": "119Sn"}, "method": {"name": "r²SCAN+rVV10", "program": "dft", "known_error": "In our tests its isomer shifts missed 27 measured ones by 0.12 mm/s on average, and its splittings were typically a quarter off, and too large for tin(II)."}, "notes": ["The parameters are for atoms at rest. Velocities are for the γ ray of 23.87 keV. The splitting has the sign of eQVzz, for the excited level's tabulated quadrupole moment Q of −132 mb (Stone, IAEA, INDC(NDS)-0833, 2021). A site's number counts its element's sites in the structure's order.", "The isomer shift is against CaSnO₃ or SnO₂, from the density at the nucleus by a straight line that is fitted to the measured shifts of 27 sites. How well it ranks similar crystals hasn't been tested.", "Spin–orbit coupling is left out, which can move the gradients at and beside Sn and Bi. In our tests it moved some heavy elements' by next to nothing, and Bi's in Bi₂Se₃ by over half."], "structure": {"cell": {"a": 8, "b": 10.664, "c": 6.639, "beta": 104.97}, "sites": [["Sr", "2a", 0, 0, 0], ["Sn", "4h", 0, 0.138, 0.5], ["Sn", "8j", 0.1681, 0.281, 0.2059], ["Bi", "4i", 0.447, 0, 0.2646]], "relaxed_in": "r²SCAN+rVV10", "starting_structure": "a calculated one from the Alexandria database"}, "values": {"sites": {"Sn1": {"isomer_shift_mm_per_s": 2.17, "quadrupole_splitting_mm_per_s": 0.38, "Vzz_1e21_V_per_m2": -4.43, "asymmetry": 0.46, "Vzz_axis": "at 90° to its shortest bond (to Sn)"}, "Sn2": {"isomer_shift_mm_per_s": 2.63, "quadrupole_splitting_mm_per_s": 0.94, "Vzz_1e21_V_per_m2": -10.6, "asymmetry": 0.62, "Vzz_axis": "at 46° to its shortest bond (to Sn)"}}, "mean_isomer_shift_mm_per_s": 2.48}, "ground_state": {"method": "r²SCAN+rVV10", "program": "dft", "energy_above_hull_meV_per_atom": 74, "magnetic_order": "none"}, "notes_on_the_results": {"notes": ["By Löwdin's projections, Sn1's valence shell holds 1.42 s and 2.63 p electrons, of which the p orbital along the axis of Vzz holds 0.93 electrons, and the two across it 0.85 each on average; Sn2's valence shell holds 1.58 s and 2.41 p electrons, of which the p orbital along the axis of Vzz holds 0.90 electrons, and the two across it 0.76 each on average. These counts move charge from anions to cations, so they compare only between sites with like neighbours, and to about 0.03 electron. In our tests an imbalance of under 0.2 electron followed the gradient poorly. In a few test crystals an s electron was worth about +3.6 mm/s of shift, and a p electron −0.4."]}, "run_times": {"this_property": ["r²SCAN+rVV10 single point with electric field gradients, 2 runs (9 atoms): 30 s (672 k-points) and 39 s (1,536 k-points) on 16 vCPUs (AMD EPYC).", "r²SCAN+rVV10 single point (9 atoms, 360 k-points): 20 s on 16 vCPUs (AMD EPYC).", "Together these used 24 vCPU-minutes."]}}